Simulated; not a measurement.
{"formula": "BP", "space_group": "F-43m", "property": "a dopant's or impurity's charge states, levels and formation energy", "of": {"defect": "interstitial Mo"}, "series": ["Guests between the atoms in BP (F-43m)", "Mo between the atoms in different crystals"], "results": {"r²SCAN": {"method": {"name": "r²SCAN supercell at one k-point, searched from several starting structures in PBEsol, corrected for its size, and set against HSE06's band edges, with the energies of the states that are stable or nearly so from a larger supercell of 128 atoms at four k-points", "program": "VASP 6.6.1 for the supercells and the alignment of the band edges, and our DFT code for the host's permittivities, gap in HSE06 and competing phases, with our own scripts for the search, the relaxations and the size correction", "known_error": "As it's run here, against 10 measured levels of interstitials (all in Si or Ge), this method was 0.08 eV off on average, or 7% of the gap (18% at worst), where guessing mid-gap is 27% off. Any that it didn't find in the gap (2) count as at its edge. That passed our mark. As it's run here, against 33 measured levels of 4d and 5d metals on a site (21 in Si or Ge), this method was 0.18 eV off on average, or 14% of the gap (35% at worst), and mostly too high, where guessing mid-gap is 26% off. Any that it didn't find in the gap (5) count as at its edge. That passed our mark. The tests of the method as it's run here weren't blind: the calculation, and our rules for which values count, were refined after results on those cases had been seen, though nothing was fitted to them. Formation energies were checked only for 8 interstitial 3d metals in Si, and were 0.43 eV (16%) from measured ones on average, and mostly too low.", "formation_energies": "They are VASP's, all lowered by 0.06 eV, which is our DFT code's difference from it on single points at a charge of 0, each with its own elements. That is because VASP's PAW files here are lighter."}, "values": {"host_band_gap_in_HSE06_eV": 1.96, "stable_charges": [2, 1, 0], "transition_levels": [{"charges": "+2/+1", "above_valence_band_eV": 0.22, "below_conduction_band_eV": 1.74}, {"charges": "+1/0", "above_valence_band_eV": 0.76, "below_conduction_band_eV": 1.2}], "formation_energy_with_fermi_level_at_valence_band_top_eV": {"+2": 5.87, "+1": 6.09, "0": 6.85, "-1": 8.88, "-2": 11.76}, "formation_energy_with_fermi_level_in_mid_gap_eV": 6.85, "growth_for_these_energies": {"favours_the_defect": "most", "chemical_potentials_from_elements_at_0_K_eV": {"Mo": -0.75}, "in_equilibrium_with": ["solid MoB from the Materials Project", "solid MoP from the Materials Project"]}, "unpaired_electrons": {"+2": 0, "+1": 1, "0": 0}, "capture_of_a_carrier": {"check_of_the_relaxation_energy": {"method": "r²SCAN in VASP, on its own structures, corrected for each cell's size", "in_the_first_supercell_at_one_k_point_eV": 0.19, "in_128_atoms_with_four_k_points_eV": 0.17}, "charge_before": 1, "captures": "electron", "zero_phonon_line_eV": 1.2, "relaxation_energy_eV": 0.19, "mean_phonon_energy_meV": 48, "huang_rhys_factor": 4.0, "classical_barrier_to_nonradiative_capture_eV": 1.35, "emission_peak_if_radiative_eV": 1.01, "emission_width_at_300_K_eV": 0.26}}, "bader_charges": {"method": "Bader's partition of r²SCAN's density in our DFT code, on VASP's structures and spins, in units of e. They are usually much smaller than formal charges.", "by_the_cell's_charge": {"+2": {"guest": 0.77, "nearest_neighbours": [{"element": "B", "count": 4, "mean_charge": 0.29, "in_the_perfect_crystal": 0.67}, {"element": "P", "count": 6, "mean_charge": -0.73, "in_the_perfect_crystal": -0.67}]}, "+1": {"guest": 0.69, "nearest_neighbours": [{"element": "B", "count": 4, "mean_charge": 0.33, "in_the_perfect_crystal": 0.67}, {"element": "P", "count": 6, "mean_charge": -0.75, "in_the_perfect_crystal": -0.67}]}, "0": {"guest": 0.62, "nearest_neighbours": [{"element": "B", "count": 4, "mean_charge": 0.4, "in_the_perfect_crystal": 0.67}, {"element": "P", "count": 6, "mean_charge": -0.77, "in_the_perfect_crystal": -0.67}]}}}, "second_code": {"method": "Our DFT code repeated the stable states in r²SCAN as single points on VASP's structures and spins, with its own PAW files and its own energies of the elements. It then searched each for a lower electronic state, with the spin free and the atoms held. The structures, the band edges, any change in a larger supercell and any hydrogen-like estimate are taken from the first calculation, so those aren't checked.", "levels_above_valence_band": {"(+2/+1)": {"VASP_eV": 0.22, "dft_eV": 0.22, "difference_as_percent_of_the_gap": 0.1}, "(+1/0)": {"VASP_eV": 0.76, "dft_eV": 0.75, "difference_as_percent_of_the_gap": -0.5}}, "formation_energy_from_the_elements_in_mid_gap": {"VASP_eV": 6.16, "dft_eV": 6.1, "difference_as_percent": -0.9}, "search_by_charge": {"+2": "It found no state more than 0.05 eV lower.", "+1": "It found no state more than 0.05 eV lower.", "0": "It found no state more than 0.05 eV lower."}}, "g0w0": {"method": "Our DFT code ran G₀W₀ from r²SCAN, without spin–orbit coupling, on the host's own cell, with a k-mesh of 5×5×5, and on the defect's closed shells, with the supercell's 54 sites and one k-point. A closed shell's quasiparticle gives the level with the atoms held, and our own code corrects that for the cell's size, taking its charge as a point. VASP's energy of the relaxation that follows is added where an electron leaves, and subtracted where one arrives. A level that takes several electrons at once is the mean of its steps. These levels weren't converged in the cell's size or checked against measurements, and a d or f level can depend strongly on the functional from which G₀W₀ starts.", "host's_gap_eV": 2.15, "levels": {"(+2/+1)": {"r²SCAN's_level_as_percent_of_HSE06's_gap": 11, "G₀W₀'s_level_above_its_valence_band_eV": 0.16, "as_percent_of_its_gap": 7, "steps": [{"from_charge": 2, "to_charge": 1, "G₀W₀'s_level_with_the_atoms_held_eV": 0.3, "r²SCAN's_relaxation_energy_eV": 0.07, "change_in_a_larger_supercell_eV": -0.07}]}, "(+1/0)": {"r²SCAN's_level_as_percent_of_HSE06's_gap": 39, "G₀W₀'s_level_above_its_valence_band_eV": 0.83, "as_percent_of_its_gap": 39, "steps": [{"from_charge": 0, "to_charge": 1, "G₀W₀'s_level_with_the_atoms_held_eV": 0.67, "r²SCAN's_relaxation_energy_eV": 0.17, "change_in_a_larger_supercell_eV": -0.01}]}}}}, "HSE06": {"method": {"name": "HSE06 supercell at one k-point, with the atoms relaxed from where r²SCAN left them after a search in PBEsol, and corrected for its size, with r²SCAN's changes of energy in a larger supercell of 128 atoms at four k-points", "program": "Our DFT code, after the semilocal runs in VASP 6.6.1, with our own scripts for the search, the relaxations and the size correction", "known_error": "As it's run here, against 9 measured levels of interstitials (all in Si or Ge), this method was 0.13 eV off on average, or 12% of the gap (28% at worst), where guessing mid-gap is 26% off. Any that it didn't find in the gap (2) count as at its edge. That missed our pass mark, since it lacked over a fifth of the levels. It gave no value for 1 more. As it's run here, against 33 measured levels of 4d and 5d metals on a site (21 in Si or Ge), this method was 0.12 eV off on average, or 10% of the gap (32% at worst), and mostly too high, where guessing mid-gap is 26% off. Any that it didn't find in the gap (6) count as at its edge. That passed our mark. The tests of the method as it's run here weren't blind: the calculation, and our rules for which values count, were refined after results on those cases had been seen, though nothing was fitted to them."}, "values": {"host_band_gap_eV": 1.96, "stable_charges": [2, 1, 0], "transition_levels": [{"charges": "+2/+1", "above_valence_band_eV": 0.09, "below_conduction_band_eV": 1.87}, {"charges": "+1/0", "above_valence_band_eV": 0.69, "below_conduction_band_eV": 1.27}]}}, "DD-RSH-CAM": {"method": {"name": "DD-RSH-CAM supercell at one k-point, with the atoms relaxed from where r²SCAN left them after a search in PBEsol, and corrected for its size, with r²SCAN's changes of energy in a larger supercell of 128 atoms at four k-points", "program": "Our DFT code, after the semilocal runs in VASP 6.6.1, with our own scripts for the search, the relaxations and the size correction", "known_error": "As it's run here, against 9 measured levels of interstitials (all in Si or Ge), this method was 0.23 eV off on average, or 20% of the gap (54% at worst), and mostly too high, where guessing mid-gap is 26% off. Any that it didn't find in the gap (2) count as at its edge. That missed our pass mark, since it lacked over a fifth of the levels. It gave no value for 1 more. As it's run here, against 31 measured levels of 4d and 5d metals on a site (21 in Si or Ge), this method was 0.17 eV off on average, or 13% of the gap (32% at worst), and mostly too high, where guessing mid-gap is 25% off. Any that it didn't find in the gap (6) count as at its edge. That passed our mark. It gave no value for 2 more. The tests of the method as it's run here weren't blind: the calculation, and our rules for which values count, were refined after results on those cases had been seen, though nothing was fitted to them."}, "values": {"host_band_gap_eV": 1.95, "stable_charges": [2, 1, 0], "transition_levels": [{"charges": "+2/+1", "above_valence_band_eV": 0.1, "below_conduction_band_eV": 1.85}, {"charges": "+1/0", "above_valence_band_eV": 0.71, "below_conduction_band_eV": 1.24}]}}}, "formation_energy_from_the_elements_in_mid_gap": {"about": "The guest comes from its element at 0 K, and any atom that it replaces returns to its own, so no compound limits their chemical potentials. The Fermi level is in the middle of HSE06's gap, and each method has its own lowest charge there. The elements have r²SCAN's structures and magnetic orders in each method, but for weak moments and moves worth under 0.05 eV, and any change that r²SCAN found in a larger supercell is added in each. Unless it's noted otherwise, the r²SCAN and rev-vdW-DF2 values are VASP's, shifted by our DFT code's difference from it on single points in r²SCAN. The HSE06 value comes from the same code and supercells as its levels, with no dispersion forces. The rev-vdW-DF2 value comes from single points in VASP on r²SCAN's structures and spins, at each charge within 0.5 eV of the lowest in r²SCAN. HSE06's and rev-vdW-DF2's formation energies haven't been checked against measurements. HSE06's value rests on elemental Mo, and a hybrid is poorly suited to a metal with partly filled d bands.", "r²SCAN": {"program": "VASP, shifted towards our DFT code", "charge": 0, "energy_eV": 6.1}, "HSE06": {"program": "our DFT code", "charge": 0, "energy_eV": 5.98, "by_charge_with_fermi_level_at_valence_band_top_eV": {"+2": 5.19, "+1": 5.28, "0": 5.98}}, "rev-vdW-DF2": {"program": "VASP, shifted towards our DFT code", "charge": 0, "energy_eV": 5.91}, "agreement": {"on_the_sign": "they agree", "spread_eV": 0.19, "spread_as_percent_of_the_mean_size": 3}}, "explaining_quantities": {"about": "These are for the first supercell, and the charges that came out stable, except those whose energy is only an estimate. Each functional relaxes from the last one's structure, and stops once it's predicted to gain under 8 meV more (16 in r²SCAN, after its first step), so distances may be a few hundredths of an Å off its own minimum, or still the last one's. One k-point can split bonds that should be equal, by as much as 6% for a soft centre in a narrow gap, and so a splitting of that size doesn't show a real distortion. A guest's move off its site may be false too. Orbitals are Kohn–Sham ones at the supercell's one k-point, which misses the band edges, and count from that functional's own valence-band top with no correction for the cell's charge, so they aren't transition levels. The nearest atoms needn't all be bonded.", "host_band_edges_on_r²SCAN's_structure_with_the_mean_potentials_aligned": {"r²SCAN": {"valence_band_top_eV": 0.0, "conduction_band_bottom_eV": 1.44}, "HSE06": {"valence_band_top_eV": -0.38, "conduction_band_bottom_eV": 1.58}}, "host_static_permittivity_in_r²SCAN_principal_values": [8.8, 8.8, 8.8], "r²SCAN": {"moments_and_shares": "within VASP's atomic spheres", "by_charge": {"+2": {"no_atom_moved_in_this_functional": true, "nearest_atoms_Å": {"B": [2.06, 2.06, 2.11, 2.17], "P": [2.39, 2.39, 2.4, 2.46, 2.47, 2.47]}, "largest_move_of_a_host_atom_Å": 0.23, "the_cell's_moment_μB": 0, "highest_filled_orbital": {"eV": -0.19, "percent_on_the_guest": 38}, "lowest_empty_orbital": {"eV": 0.6, "percent_on_the_guest": 37}}, "+1": {"no_atom_moved_in_this_functional": true, "nearest_atoms_Å": {"B": [2.04, 2.05, 2.14, 2.16], "P": [2.4, 2.41, 2.42, 2.42, 2.42, 2.43]}, "largest_move_of_a_host_atom_Å": 0.21, "the_cell's_moment_μB": 1, "moment_on_the_guest_μB": 0.34, "highest_filled_orbital": {"eV": 0.32, "percent_on_the_guest": 36}, "lowest_empty_orbital": {"eV": 0.79, "percent_on_the_guest": 42}}, "0": {"no_atom_moved_in_this_functional": true, "nearest_atoms_Å": {"B": [2.07, 2.07, 2.13, 2.16], "P": [2.38, 2.4, 2.4, 2.42, 2.43, 2.44]}, "largest_move_of_a_host_atom_Å": 0.27, "the_cell's_moment_μB": 0, "highest_filled_orbital": {"eV": 0.45, "percent_on_the_guest": 42}, "lowest_empty_orbital": {"eV": 1.68, "percent_on_the_guest": 36}}}}, "HSE06": {"moments_and_shares": "Hirshfeld's and Voronoi's, in our DFT code", "by_charge": {"+2": {"nearest_atoms_Å": {"B": [2.05, 2.06, 2.11, 2.17], "P": [2.38, 2.39, 2.39, 2.46, 2.48, 2.48]}, "largest_move_of_a_host_atom_Å": 0.23, "the_cell's_moment_μB": 0, "highest_filled_orbital": {"eV": -0.22, "percent_on_the_guest": 21}, "lowest_empty_orbital": {"eV": 1.12, "percent_on_the_guest": 21}}, "+1": {"nearest_atoms_Å": {"B": [2.02, 2.03, 2.14, 2.16], "P": [2.41, 2.41, 2.41, 2.41, 2.42, 2.43]}, "largest_move_of_a_host_atom_Å": 0.2, "the_cell's_moment_μB": 1, "moment_on_the_guest_μB": 0.34, "highest_filled_orbital": {"eV": 0.32, "percent_on_the_guest": 21}, "lowest_empty_orbital": {"eV": 1.3, "percent_on_the_guest": 23}}, "0": {"nearest_atoms_Å": {"B": [2.06, 2.06, 2.13, 2.16], "P": [2.38, 2.39, 2.41, 2.41, 2.43, 2.46]}, "largest_move_of_a_host_atom_Å": 0.27, "the_cell's_moment_μB": 0, "highest_filled_orbital": {"eV": 0.47, "percent_on_the_guest": 24}, "lowest_empty_orbital": {"eV": 2.29, "percent_on_the_guest": 14}}}}, "DD-RSH-CAM": {"moments_and_shares": "Hirshfeld's and Voronoi's, in our DFT code", "by_charge": {"+2": {"nearest_atoms_Å": {"B": [2.05, 2.06, 2.11, 2.17], "P": [2.38, 2.39, 2.4, 2.46, 2.47, 2.47]}, "largest_move_of_a_host_atom_Å": 0.23, "the_cell's_moment_μB": 0, "highest_filled_orbital": {"eV": -0.24, "percent_on_the_guest": 20}, "lowest_empty_orbital": {"eV": 1.19, "percent_on_the_guest": 20}}, "+1": {"nearest_atoms_Å": {"B": [2.02, 2.03, 2.14, 2.16], "P": [2.41, 2.41, 2.41, 2.41, 2.42, 2.43]}, "largest_move_of_a_host_atom_Å": 0.2, "the_cell's_moment_μB": 1, "moment_on_the_guest_μB": 0.34, "highest_filled_orbital": {"eV": 0.28, "percent_on_the_guest": 20}, "lowest_empty_orbital": {"eV": 1.36, "percent_on_the_guest": 22}}, "0": {"nearest_atoms_Å": {"B": [2.06, 2.06, 2.12, 2.16], "P": [2.38, 2.39, 2.4, 2.41, 2.43, 2.45]}, "largest_move_of_a_host_atom_Å": 0.26, "the_cell's_moment_μB": 0, "highest_filled_orbital": {"eV": 0.42, "percent_on_the_guest": 22}, "lowest_empty_orbital": {"eV": 2.32, "percent_on_the_guest": 12}}}}}, "structure": {"host": {"relaxed_in": "r²SCAN", "relaxed_by": "our DFT code", "cell": {"a": 4.536}, "sites": [["B", "4a", 0, 0, 0], ["P", "4c", 0.25, 0.25, 0.25]], "starting_structure": "a measured one from the Crystallography Open Database"}, "defect_in_r²SCAN": {"supercell_vectors_Å": [[-6.804, 0.0, 6.804], [0.0, 6.804, 6.804], [-6.804, 6.804, 0.0]], "the_16_nearest_atoms_from_the_guest_by_charge_Å": {"+2": [["B", 1.01, -1.28, -1.26], ["B", -1.27, 1.02, -1.27], ["B", -1.29, -1.28, 1.07], ["B", 1.26, 1.25, 1.25], ["P", 0.07, 0.07, 2.39], ["P", 0.1, 2.39, 0.1], ["P", 2.39, 0.1, 0.11], ["P", -0.04, -0.03, -2.46], ["P", -2.47, -0.06, -0.01], ["P", -0.07, -2.47, -0.02], ["B", 1.14, 3.39, -1.14], ["B", 3.39, 1.14, -1.15], ["B", -1.16, 3.39, 1.16], ["B", 3.4, -1.16, 1.16], ["B", -1.17, 1.13, 3.41], ["B", 1.13, -1.17, 3.41]], "+1": [["B", 1.22, -1.09, -1.22], ["B", -1.18, 1.16, -1.21], ["B", -1.28, -1.27, 1.16], ["B", 1.24, 1.26, 1.23], ["P", 0.05, 0.06, 2.4], ["P", -0.1, -2.41, 0.07], ["P", -2.42, -0.05, 0.03], ["P", 2.42, 0.07, 0.04], ["P", 0.07, 2.42, 0.06], ["P", 0.01, 0.03, -2.43], ["B", -1.14, -1.14, -3.41], ["B", 1.15, -3.4, 1.17], ["B", -1.16, -3.41, -1.15], ["B", -3.41, 1.16, 1.17], ["B", -3.43, -1.15, -1.15], ["B", 1.16, -1.13, 3.43]], "0": [["B", -1.12, 1.26, -1.21], ["B", 1.29, -1.03, -1.25], ["B", -1.31, -1.28, 1.1], ["B", 1.2, 1.28, 1.26], ["P", -0.11, -2.38, 0.04], ["P", 0.1, 0.13, 2.39], ["P", -2.4, -0.04, 0.0], ["P", 0.04, 0.06, -2.42], ["P", 2.43, 0.04, -0.03], ["P", 0.02, 2.44, 0.01], ["B", 1.14, -3.37, 1.14], ["B", -1.12, -1.1, -3.42], ["B", -1.14, -3.39, -1.19], ["B", 1.16, -1.11, 3.42], ["B", -3.4, 1.18, 1.14], ["B", -1.14, 1.18, 3.41]]}}}, "notes": {"on all the methods": ["Charges from +4 to −4 were calculated, in a supercell of 54 atoms whose images lie 9.6 Å apart. There, at one mean-value k-point, away from Γ, VASP relaxed 80 defect structures with PBEsol, and then, with r²SCAN, the best at each charge that the defect held. A relaxation stops, often at its first step in the second functional, once it is predicted to gain under 4 meV more in the first or 8 meV in the second (16 after its first step), and that gain is counted. One that runs out of steps may have up to 50 meV left. The size correction (after Kumagai and Oba) uses a static permittivity of 8.8. Of the structures in PBEsol, 48 began from random places, at charges of +2, +1, 0 and −1. Where PBEsol left other forms near the best there, the lowest few were relaxed in r²SCAN too. That stage found no clearly lower state that is counted.", "Only its likeliest places and some random ones were calculated, so a lower one may have been missed.", "A guest that takes a host atom's site, and leaves that atom between the others, can count as this defect too, but the search often misses such forms. The values aren't compared with those of the two as separate defects, which may cost less.", "Only the nearest neighbours are listed, so longer bonds may be left out.", "Every value leaves out spin–orbit coupling, which in r²SCAN hardly changes the host's gap.", "The host was relaxed with its symmetry kept. On a coarser k-mesh that both codes took, VASP's gap with the supercell's PAW files differs from our DFT code's in HSE06 by −0.009 eV (−0.5%), and in DD-RSH-CAM by +0.012 eV (+0.6%).", "DD-RSH-CAM's share of exact exchange comes from the electronic permittivity in r²SCAN, and wasn't made self-consistent. Fitted to the screening in the random-phase approximation on r²SCAN's bands, its inverse range is 1.42 Å⁻¹.", "The search can still miss a lower structure. In 91 settled defects of a random sample, twelve further random starting structures at each charge that they held lowered the least energy at some Fermi level by over 0.1 eV in 11, in r²SCAN's first supercell. The median of those falls was 0.4 eV (17% of the gap), and the largest 1.9 eV. Counting unstable charges too, 27 of 424 states fell by over 0.1 eV. This record's values include no such further random structures.", "To scale any error here, 0.1 eV is 5.1% of this crystal's gap in HSE06. The tests and other runs of ours that the methods' notes cite mostly used earlier builds of the programs."], "on r²SCAN": ["Aligned by the mean electrostatic potential, HSE06's valence-band top lies 0.38 eV below r²SCAN's, and its conduction-band bottom 0.14 eV above r²SCAN's, whose gap is 1.44 eV with the supercell's settings. Unless it is said below, a deep level stays put while those edges move, so its depth changes by that edge's shift.", "With r²SCAN, VASP also relaxed the states that are stable or nearly so in a larger supercell, of 128 atoms whose images lie 12.8 Å apart, and corrected them likewise. That changed their energies by −0.05 eV at +2, −0.12 eV at +1, −0.13 eV at 0 and −0.25 eV at −1. In that cell they and the perfect crystal were last relaxed with four k-points in place of one, which by itself changed their energies by up to 0.12 eV. The results include those changes, while the structures and the relaxation that follows a capture are the first cell's. Any other charge takes the change of the nearest one that was repeated. Counting from the valence-band top, the first cell alone gave (+2/+1) at 0.29 eV; (+1/0) at 0.77 eV. A still larger cell might move the formation energy by up to as much again, either way.", "No negative state was found to be stable in the gap (though the crossing (0/−1) lies only 0.07 eV inside the conduction band).", "At a charge of +2, it has 4 B at 2.06 to 2.17 Å and 6 P at 2.39 to 2.47 Å. At a charge of 0, it has 4 B at 2.07 to 2.16 Å and 6 P at 2.38 to 2.44 Å.", "From its element at 0 K, whatever else that would form, it costs 0.75 eV less.", "At a charge of +1 the defect can capture an electron from the conduction-band bottom, which frees 1.20 eV. The atoms then move, by 1.1 amu^½ Å in mass-weighted distance, and give 0.19 eV to phonons, so the emission peaks at 1.01 eV. By the forces that set off that motion, the phonons' mean energy is 48 meV, and so the Huang–Rhys factor is 4.0. That makes the band 0.22 eV wide at half its height in the cold, and 0.26 eV at 300 K. The two states' parabolas cross 1.3 eV up, which is the classical barrier to capture without light. Any error in HSE06's gap passes into these energies. Stiff modes rule the phonons' mean energy, so the Huang–Rhys factor is a lower bound. This isn't the light of a transition within Mo's own d or f shells, which wasn't calculated. In our tests of an earlier version of this method in GaN, emission peaks were 0.15 to 0.9 eV too low, or 4 to 26% of its gap.", "Where Mo has a partly filled d or f shell, its levels are less sure, since r²SCAN misplaces such a shell. That near the valence-band top, and at so high a charge, (+2/+1) may not lie in the gap at all, given the error of the correction for the cell's size.", "These numbers aren't settled, and are only for information. With the Fermi level at the valence-band top, the formation energy came out at 6.98 eV at a charge of +3.", "With the Fermi level at the valence-band top, the formation energy is 8.69 eV at a charge of +4, 15.27 eV at −3 and 19.36 eV at −4. By these runs those charges are never stable, and in a larger cell the defect may not keep them.", "The size correction reaches 1.6 eV in the first supercell, so the energy at a charge of +2 is less sure. The level (+2/+1) lies inside r²SCAN's own valence band, and would leave the gap if it moved with that edge to HSE06's.", "The chemical potentials rest on energies at 0 K in r²SCAN, by our DFT code, of the elements, the host and any competing phases, each relaxed within its symmetry and searched for lower magnetic states in small cells. Those phases were picked from lists of known and predicted crystals by earlier calculations and learned potentials' estimates, so one may have been missed. Unmeasured cells that seem to be only the host with a little of the guest weren't counted."], "on HSE06": ["Our DFT code then relaxed the perfect cell and nine of the defect's structures in HSE06, on the same lattice. The perfect cell's atoms hardly moved. The valence-band top is the perfect cell's highest level, moved by HSE06's step from its k-point to the true top, and the gap of 2.0 eV is HSE06's by our DFT code.", "At each structure's end our DFT code searched for a lower electronic state, with the net spin free. The atoms were held in that search, so it can miss a state that is lower only once they have moved. For the states that count it found none more than 0.03 eV lower.", "With r²SCAN, VASP also relaxed the states that are stable or nearly so in a larger supercell, of 128 atoms whose images lie 12.8 Å apart, and corrected them likewise. That changed their energies by −0.05 eV at +2, −0.12 eV at +1, −0.13 eV at 0 and −0.25 eV at −1. In that cell they and the perfect crystal were last relaxed with four k-points in place of one, which by itself changed their energies by up to 0.12 eV. HSE06 wasn't run in that cell, and its energies at those charges are given the same changes. Any other charge takes the change of the nearest one that was repeated.", "No negative state was found to be stable in the gap (though the crossing (0/−1) lies only 0.12 eV inside the conduction band).", "Counting from the valence-band top, the study from r²SCAN's energies, in the same gap, has (+2/+1) at 0.22 eV; (+1/0) at 0.76 eV.", "At a charge of +2, it has 4 B at 2.05 to 2.17 Å and 6 P at 2.38 to 2.48 Å. At a charge of +1, with one unpaired electron and 34% of the atoms' spin on one Mo, it has 4 B at 2.02 to 2.16 Å and 6 P at 2.42 Å. At a charge of 0, it has 4 B at 2.06 to 2.16 Å and 6 P at 2.38 to 2.46 Å.", "The defect's own relaxation in HSE06 gained 0.01 eV at +4, 0.00 eV at +3, 0.01 eV at +2, 0.01 eV at +1, 0.01 eV at 0, 0.01 eV at −1, 0.01 eV at −2, 0.00 eV at −3 and 0.01 eV at −4.", "By the forces that set off that motion, the phonons' mean energy is 47 meV, and so the Huang–Rhys factor is 3.2. That makes the band 0.20 eV wide at half its height in the cold, and 0.23 eV at 300 K. The two states' parabolas cross 2.0 eV up, which is the classical barrier to capture without light. Any error in HSE06's gap passes into these energies. Stiff modes rule the phonons' mean energy, so the Huang–Rhys factor is a lower bound. This isn't the light of a transition within Mo's own d or f shells, which wasn't calculated. This hybrid's light, as it's calculated here, wasn't checked against measurement.", "Where Mo has a partly filled d or f shell, its levels are less sure, since its starting structures and spins come from semilocal functionals, and a hybrid too can misplace such a shell. That near the valence-band top, and at so high a charge, (+2/+1) may not lie in the gap at all, given the error of the correction for the cell's size."], "on DD-RSH-CAM": ["Our DFT code then relaxed the perfect cell and nine of the defect's structures in DD-RSH-CAM, on the same lattice. The perfect cell's atoms hardly moved. The valence-band top is the perfect cell's highest level, moved by DD-RSH-CAM's step from its k-point to the true top, and the gap of 2.0 eV is DD-RSH-CAM's by our DFT code. DD-RSH-CAM's share of exact exchange falls from 100% at short range to 11% at long range, which is the inverse of the crystal's electronic permittivity, and is half way between at 0.3 Å.", "At each structure's end our DFT code searched for a lower electronic state, with the net spin free. The atoms were held in that search, so it can miss a state that is lower only once they have moved. For the states that count it found none more than 0.03 eV lower.", "With r²SCAN, VASP also relaxed the states that are stable or nearly so in a larger supercell, of 128 atoms whose images lie 12.8 Å apart, and corrected them likewise. That changed their energies by −0.05 eV at +2, −0.12 eV at +1, −0.13 eV at 0 and −0.25 eV at −1. In that cell they and the perfect crystal were last relaxed with four k-points in place of one, which by itself changed their energies by up to 0.12 eV. DD-RSH-CAM wasn't run in that cell, and its energies at those charges are given the same changes. Any other charge takes the change of the nearest one that was repeated.", "No negative state was found to be stable in the gap (though the crossing (0/−1) lies only 0.11 eV inside the conduction band).", "Counting from the valence-band top, the study from r²SCAN's energies, in HSE06's gap of 2.0 eV, has (+2/+1) at 0.22 eV; (+1/0) at 0.76 eV. That puts (+2/+1) 1.74 eV and (+1/0) 1.20 eV below HSE06's conduction-band bottom.", "At a charge of +2, it has 4 B at 2.05 to 2.17 Å and 6 P at 2.38 to 2.47 Å. At a charge of +1, with one unpaired electron and 34% of the atoms' spin on one Mo, it has 4 B at 2.02 to 2.16 Å and 6 P at 2.41 Å. At a charge of 0, it has 4 B at 2.06 to 2.16 Å and 6 P at 2.38 to 2.45 Å.", "The defect's own relaxation in DD-RSH-CAM gained 0.00 eV at +4, 0.00 eV at +3, 0.00 eV at +2, 0.01 eV at +1, 0.01 eV at 0, 0.01 eV at −1, 0.01 eV at −2, 0.01 eV at −3 and 0.01 eV at −4.", "By the forces that set off that motion, the phonons' mean energy is 50 meV, and so the Huang–Rhys factor is 2.7. That makes the band 0.19 eV wide at half its height in the cold, and 0.22 eV at 300 K. The two states' parabolas cross 2.3 eV up, which is the classical barrier to capture without light. Any error in DD-RSH-CAM's gap passes into these energies. Stiff modes rule the phonons' mean energy, so the Huang–Rhys factor is a lower bound. This isn't the light of a transition within Mo's own d or f shells, which wasn't calculated. This hybrid's light, as it's calculated here, wasn't checked against measurement.", "Where Mo has a partly filled d or f shell, its levels are less sure, since its starting structures and spins come from semilocal functionals, and a hybrid too can misplace such a shell. That near the valence-band top, and at so high a charge, (+2/+1) may not lie in the gap at all, given the error of the correction for the cell's size."]}, "run_times": ["HSE06 single point, with a search for lower states, in our DFT code, 2 runs (54 to 55 atoms): 24 to 39 s each on 8 vCPUs (AMD EPYC).", "HSE06 relaxation, with a search for lower states, in our DFT code, 10 runs (54 to 55 atoms): 28 to 254 s each on 8 vCPUs (AMD EPYC, Intel Xeon).", "HSE06 band edges of the host in our DFT code (2 atoms): 4 s on 16 vCPUs (AMD EPYC).", "DD-RSH-CAM single point, with a search for lower states, in our DFT code, 2 runs (54 to 55 atoms): 31 to 41 s each on 8 vCPUs (AMD EPYC).", "DD-RSH-CAM relaxation, with a search for lower states, in our DFT code, 10 runs (54 to 55 atoms): 19 to 684 s each on 8 vCPUs (AMD EPYC, Intel Xeon).", "DD-RSH-CAM band edges of the host in our DFT code (2 atoms): 5 s on 16 vCPUs (AMD EPYC).", "HSE06 single point of a reference in our DFT code (1 atoms): 11 s on 8 vCPUs (AMD EPYC).", "r²SCAN single point, with a search for lower states, in our DFT code, 4 runs (54 to 55 atoms): 26 to 44 s each on 8 vCPUs (AMD EPYC, Intel Xeon).", "r²SCAN single point of a reference in our DFT code (1 atoms): 4 s on 8 vCPUs (AMD EPYC).", "G₀W₀ of the host in our DFT code (2 atoms): 14 s on 16 vCPUs (Intel Xeon).", "G₀W₀ of a doped supercell in our DFT code, 2 runs (55 atoms): 24 to 28 s each on 16 vCPUs (Intel Xeon)."]}